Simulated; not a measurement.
{"property": "formation energy and charge levels of a defect in a 2D semiconductor or insulator", "host": "monolayer WS₂ (2H)", "formula": "WS2", "defect": "Ti on a site of S", "symbol": "Ti_S", "series": ["Atoms on a site of S, in monolayer WS₂, with what is put in changing", "Monolayers with Ti on the site of an anion, with the host changing"], "method": "Plane-wave PAW DFT in our DFT code, on a free-standing monolayer that repeats only in its plane, with no symmetry and no vibrations. r²SCAN+rVV10 made 96 rough relaxations in a cell of 48 sites at one k-point, from different sites, remade bonds, random moves and net spins, and from the lowest neutral shapes among 120 relaxations in the learned potential PET-MAD and in another. r²SCAN+rVV10 relaxed the lowest few at each charge in the main cell of 108 sites at Γ, and HSE06, which has no dispersion here, relaxed the lowest few of those, and each charge's shape at the next. r²SCAN+rVV10 also tried HSE06's lowest. rev-vdW-DF2 relaxed only r²SCAN+rVV10's lowest, or failing that HSE06's. Each of these three functionals has its own lattice, which is held. Forces were brought under 0.025 eV/Å. The charges from −2 to +2 were tried. The screened hybrid is a single point on HSE06's structure. It is r²SCAN with a share of exact exchange that follows the sheet's calculated screening, from 7% at short range to 100% at long range. Spin–orbit coupling is only in the values that name it, which are single points with any moment along the normal. Each listed charge's lowest state in the main cell was tested by our DFT code's search for lower electronic states. A charged cell is corrected to a lone defect by our own form of the dielectric-slab correction (after Komsa and others, Phys. Rev. X 4, 031044), with r²SCAN+rVV10's static polarisabilities and the far atoms' potentials.", "lab_check_and_known_error": "This kind missed its lab check for levels, sites and ionisation energies, and passed it for the type of doping. The levels were measured by tunnelling in Mo and W dichalcogenides on substrates, while these sheets are free, and are themselves uncertain by 0.1 to 0.35 eV. With spin–orbit shifts added, HSE06's one-electron levels missed 21 measured depths by 0.30 eV on average (14% of the gap, against a mark of 10%), mostly by being shallower, and ordered 87% of clearly different pairs rightly. Its charge transition levels missed 12 by 0.29 eV (15%), the screened hybrid's by 0.27 (14%), and both ordered only 55% rightly. HSE06 had the measured type of doping in 24 of 26 cases, and the site, shape or spin in 10 of 14, some of them measured on thicker crystals, and two hosts' ionisation energies missed by 3% on average. Before doubtful measurements were set aside those were 25 of 29, 10 of 15 and, for three hosts, 6%. No formation energy was checked against a measurement. In r²SCAN+rVV10, and mostly in Mo and W dichalcogenides, a cell about twice as large moved formation energies and levels by 0.02 eV on average (under 1% of the mean energy or gap), though a shallow carrier's can move by 0.2. In that functional VASP repeated 49 formation energies to 0.02 eV on average (0.7% of their mean size), and 99 levels to under 0.01 eV (0.3% of the gap). In 59 cases from across this kind, a search with three times the starts found an HSE06 state that was over 0.1 eV lower (4% of a typical gap) at 10 of 195 charges, by up to 0.85 eV, though at none in a Mo or W dichalcogenide.", "definitions": "A defect counts as named while its guests stay near their sites and no other atom leaves its own by most of a bond. Other defects of the same atoms, such as swaps, weren't searched in full. Charge transition levels are thermodynamic, between the lowest shapes and spins found at each charge, and include the weakly screened energy of charging a sheet in vacuum. Of the band gaps, only the screened hybrid's and G₀W₀'s have that energy too, so a level just beyond another method's edge (a negative depth) can be inside a free sheet's gap. The screened hybrid's depths can be a few tenths of an eV too large, as its gap is mostly wider than G₀W₀'s and lacks spin–orbit coupling. A substrate or a dielectric would narrow the gap, and make donors and acceptors shallower. A carrier spreads over the cell if its mean weight on the outer half of the atoms is over 60% of that on all. A charge that is only such a carrier isn't counted, and a method that doesn't hold a charge has no value for its levels. A defect that is positive at mid-gap acts as a donor, and one that is negative as an acceptor, while a neutral one may still be a deep trap. There two charges are given where a level lies within 0.1 eV, and a neutral defect's spread carrier counts as given up. The screening length is 2π times the in-plane polarisability. One-electron levels are Kohn–Sham eigenvalues above that method's valence band, aligned by the far atoms with no charge correction. They're among the ten bands on either side of the last filled one, less those that spread over the cell. Without spin or spin–orbit coupling each holds two electrons. HSE06's solid reservoirs have r²SCAN+rVV10's cells, which are scaled to its own minimum unless they hold layers, chains or molecules. In a limit that is rich in one of the host's elements, the monolayer sets the other's, and no further compound is considered. A method in which the monolayer is unstable against its elements has no such limits. Heights count from the bent sheet, and nearest atoms are in Å from the defect's middle, with z along the normal. Moments are Hirshfeld's. A small v is a vacancy.", "notes": ["In HSE06 the level to the charge +2 lies well inside the valence band, and isn't listed.", "In HSE06 the level to the charge -2 lies well inside the conduction band, and isn't listed.", "In HSE06 the charge -1 is stable over less than 0.15 eV, which is within the method's error."], "host_values": {"lattice_constants_Å": {"HSE06": [3.159], "r²SCAN+rVV10": [3.17], "rev-vdW-DF2": [3.173]}, "bonds_in_HSE06_Å": {"W–S": [2.4]}, "band_gap_eV": {"HSE06": 2.36, "screened hybrid": 2.93, "r²SCAN+rVV10": 1.97, "rev-vdW-DF2": 1.86, "r²SCAN+rVV10 with spin–orbit coupling": 1.71, "G₀W₀ from r²SCAN, on HSE06's structure": 2.7}, "valence_band_from_the_vacuum_eV": {"HSE06": -6.11, "screened hybrid": -6.43, "r²SCAN+rVV10": -5.95, "rev-vdW-DF2": -5.93, "r²SCAN+rVV10 with spin–orbit coupling": -5.72}, "static_screening_length_in_r²SCAN+rVV10_Å": 37.7, "formation_energy_eV_per_formula_unit": {"HSE06": -2.74, "r²SCAN+rVV10": -2.55, "rev-vdW-DF2": -2.49}}, "formation_energy_when_neutral_eV": {"from hcp Ti and α-S": {"HSE06": 2.94, "r²SCAN+rVV10": 3.14, "rev-vdW-DF2": 3.13}, "on the two limits": "They are lower bounds, since a guest's own compounds with the host's elements may form first, which can raise them by several eV.", "W-rich, with Ti from hcp Ti": {"HSE06": 1.57, "r²SCAN+rVV10": 1.87, "rev-vdW-DF2": 1.88}, "S-rich, with Ti from hcp Ti": {"HSE06": 2.94, "r²SCAN+rVV10": 3.14, "rev-vdW-DF2": 3.13}}, "charge_with_the_Fermi_level_at_mid_gap": {"HSE06": "0", "screened hybrid": "0", "r²SCAN+rVV10": "0", "rev-vdW-DF2": "0"}, "charges_stable_within_the_gap": {"HSE06": [1, 0, -1], "screened hybrid": [1, 0, -1]}, "charge_transition_levels": [{"transition": "(+1/0)", "from_the_vacuum_eV": {"HSE06": -5.66, "screened hybrid": -5.69, "r²SCAN+rVV10": -5.7, "rev-vdW-DF2": -5.81, "r²SCAN+rVV10 with spin–orbit coupling": -5.67}, "above_the_valence_band_eV": {"HSE06": 0.46, "screened hybrid": 0.74, "r²SCAN+rVV10": 0.25, "rev-vdW-DF2": 0.12, "r²SCAN+rVV10 with spin–orbit coupling": 0.05}, "below_the_conduction_band_eV": {"HSE06": 1.91, "screened hybrid": 2.19, "r²SCAN+rVV10": 1.72, "rev-vdW-DF2": 1.74, "r²SCAN+rVV10 with spin–orbit coupling": 1.66}}, {"transition": "(0/-1)", "from_the_vacuum_eV": {"HSE06": -3.9, "screened hybrid": -3.89, "r²SCAN+rVV10": -3.87, "rev-vdW-DF2": -3.89, "r²SCAN+rVV10 with spin–orbit coupling": -3.87}, "above_the_valence_band_eV": {"HSE06": 2.22, "screened hybrid": 2.54, "r²SCAN+rVV10": 2.08, "rev-vdW-DF2": 2.03, "r²SCAN+rVV10 with spin–orbit coupling": 1.85}, "below_the_conduction_band_eV": {"HSE06": 0.14, "screened hybrid": 0.39, "r²SCAN+rVV10": -0.11, "rev-vdW-DF2": -0.17, "r²SCAN+rVV10 with spin–orbit coupling": -0.14}}], "agreement_of_the_methods": "HSE06, r²SCAN+rVV10 and rev-vdW-DF2 agree on the sign of the formation energy from the elements, and span 0.20 eV, or 6% of the largest. HSE06, screened hybrid, r²SCAN+rVV10 and rev-vdW-DF2 agree on its charge at mid-gap. From the vacuum, the 4 functionals' (+1/0) levels span 0.15 eV, or 6% of HSE06's gap. From the vacuum, the 4 functionals' (0/-1) levels span 0.03 eV, or 1% of HSE06's gap.", "states": [{"charge": 1, "method": "HSE06", "net_spin_μB": 1, "structure": "One Ti lies 0.38 Å outwards and 0.66 Å sideways from a site of S, with 3 S at 2.54 (×2) and 3.16 Å and 4 W at 2.60 (×2), 3.08 and 3.53 Å.", "largest_moments_μB": ["Ti 0.89", "W 0.20", "W -0.13", "W -0.13"], "Bader_charges_e": ["Ti +1.23"], "one_electron_levels_in_the_gap_eV": {"HSE06": ["1.95: up, empty, 37% on Ti, 37% on W, 27% on S", "2.02: up, empty, 50% on W, 26% on S, 24% on Ti", "2.19: up, empty, 45% on W, 40% on Ti, 16% on S", "1.26: down, empty, 52% on W, 26% on S, 22% on Ti", "2.21: down, empty, 41% on W, 30% on S, 29% on Ti"], "r²SCAN+rVV10 with spin–orbit coupling": ["0.58: empty", "1.17: empty", "1.22: empty", "1.38: empty", "1.47: empty", "1.52: empty", "1.69 (×2): empty"]}, "charge_correction_eV": 0.87, "nearest_atoms": ["Ti 0.00 0.00 1.85", "W -0.02 -2.38 -0.10", "W -1.61 0.22 -0.19", "S 1.52 1.99 1.51", "W 1.58 0.23 -0.20", "S -1.55 1.99 1.52", "S 1.53 -3.30 1.49", "S -1.56 -3.30 1.49", "S 3.07 -0.67 1.47", "S -3.10 -0.67 1.47", "S -0.02 -0.65 -1.74", "W -0.01 2.96 -0.07"]}, {"charge": 0, "method": "HSE06", "net_spin_μB": 0, "structure": "One Ti lies 0.27 Å outwards from a site of S, with 3 W at 2.62 Å and 6 S at 3.05 (×3) and 3.06 (×3) Å.", "Bader_charges_e": ["Ti +1.17"], "one_electron_levels_in_the_gap_eV": {"HSE06": ["0.18 (×2): filled, 57% on W, 26% on S, 18% on Ti"], "r²SCAN+rVV10 with spin–orbit coupling": ["0.16 (×2): filled", "1.57 (×2): empty", "1.61 (×2): empty"]}, "nearest_atoms": ["Ti 0.00 0.00 1.72", "W -1.56 0.89 -0.20", "W -0.01 -1.79 -0.20", "W 1.54 0.89 -0.20", "S 3.03 -0.01 1.46", "S 1.52 -2.63 1.46", "S 1.50 2.64 1.46", "S -1.52 2.64 1.46", "S -1.54 -2.63 1.46", "S -3.06 -0.01 1.46", "S -0.01 0.00 -1.79"]}, {"charge": -1, "method": "HSE06", "net_spin_μB": 1, "structure": "One Ti lies 0.37 Å outwards and 0.17 Å sideways from a site of S, with 3 W at 2.67 (×2) and 2.78 Å and 4 S at 2.92 (×2) and 3.08 (×2) Å.", "largest_moments_μB": ["Ti 1.24", "W -0.13", "W -0.13", "W -0.12", "W 0.06"], "Bader_charges_e": ["Ti +1.13"], "one_electron_levels_in_the_gap_eV": {"HSE06": ["0.56: up, filled, 44% on W, 36% on Ti, 21% on S", "0.72: up, filled, 43% on W, 36% on Ti, 22% on S", "0.98: up, filled, 73% on Ti, 15% on W, 12% on S", "0.85: down, filled, 54% on W, 24% on S, 22% on Ti", "0.98: down, filled, 55% on W, 25% on S, 21% on Ti"], "r²SCAN+rVV10 with spin–orbit coupling": ["0.40: filled", "0.54: filled", "0.62: filled", "0.74: filled", "1.39: filled"]}, "charge_correction_eV": 0.71, "nearest_atoms": ["Ti 0.00 0.00 1.83", "W 1.70 0.98 -0.15", "W 0.14 -1.73 -0.20", "W -1.42 0.98 -0.20", "S -2.89 0.07 1.46", "S -1.38 -2.54 1.46", "S 3.21 0.07 1.48", "S 1.68 -2.57 1.45", "S 1.67 2.74 1.48", "S -1.38 2.73 1.45", "S 0.15 0.08 -1.75"]}], "lowest_neutral_shapes_of_the_search": [{"method": "r²SCAN+rVV10, roughly, in the small cell", "above_the_lowest_eV": 0.0, "net_spin_μB": 0, "structure": "One Ti lies 0.28 Å outwards and 0.43 Å sideways from a site of S, with 4 W at 2.56 (×2), 2.83 and 3.70 Å and 4 S at 2.70 (×2) and 3.12 (×2) Å."}, {"method": "r²SCAN+rVV10, roughly, in the small cell", "above_the_lowest_eV": 0.01, "net_spin_μB": 0, "structure": "One Ti lies 0.28 Å outwards and 0.08 Å sideways from a site of S, with 3 W at 2.60 (×2) and 2.65 Å and 6 S at 3.00, 3.02, 3.06, 3.09 and 3.15 (×2) Å."}], "run_times": ["r²SCAN+rVV10 single point in our DFT code (48 atoms): 13 s on 4 vCPUs (AMD EPYC).", "r²SCAN+rVV10 rough relaxations of the search, up to eight in turn, in our DFT code, 23 runs (48 atoms): 67 to 4,930 s each on 4 vCPUs (AMD EPYC, Intel Xeon).", "relaxations with a learned potential, and not DFT (48 atoms): 3 s on one shared H100.", "relaxations with the learned potential PET-MAD, and not DFT (48 atoms): 124 s on 16 vCPUs (AMD EPYC).", "r²SCAN+rVV10 single point in our DFT code, 7 runs (108 atoms): 21 to 134 s each on 16 vCPUs (AMD EPYC, Intel Xeon).", "r²SCAN+rVV10 relaxation in our DFT code, 11 runs (108 atoms): 48 to 257 s each on 16 vCPUs (AMD EPYC, Intel Xeon).", "HSE06 single point in our DFT code (108 atoms): 15 s on one H200.", "HSE06 relaxation in our DFT code, 9 runs (108 atoms): 14 to 25 s each on one H200.", "HSE06 relaxation in our DFT code, 5 runs (108 atoms): 482 to 2,260 s each on 16 vCPUs (Intel Xeon).", "HSE06 search for a lower electronic state in our DFT code, 4 runs (108 atoms): 31 to 86 s each on one H200.", "r²SCAN+rVV10 search for a lower electronic state in our DFT code, 5 runs (108 atoms): 134 to 590 s each on 16 vCPUs (AMD EPYC).", "screened hybrid single point in our DFT code (108 atoms): 20 s on one H200.", "screened hybrid single point with a search for a lower electronic state in our DFT code, 4 runs (108 atoms): 33 to 97 s each on one H200.", "rev-vdW-DF2 single point in our DFT code (108 atoms): 19 s on 16 vCPUs (AMD EPYC).", "rev-vdW-DF2 relaxation with a search for a lower electronic state in our DFT code, 5 runs (108 atoms): 54 to 228 s each on 16 vCPUs (AMD EPYC).", "r²SCAN+rVV10 spin–orbit single point in our DFT code (108 atoms): 9 s on one H200.", "r²SCAN+rVV10 spin–orbit single point with a search for a lower electronic state in our DFT code, 4 runs (108 atoms): 18 to 43 s each on one H200.", "HSE06 search for a lower electronic state in our DFT code (108 atoms): 1,713 s on 32 vCPUs (Intel Xeon).", "screened hybrid single point with a search for a lower electronic state in our DFT code (108 atoms): 41 s on one H100.", "r²SCAN+rVV10 spin–orbit single point with a search for a lower electronic state in our DFT code (108 atoms): 17 s on one H100."]}